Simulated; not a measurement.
{"formula": "MnCoPdAl", "space_group": "F-43m", "property": "magnetocrystalline anisotropy and orbital moments", "method": {"name": "r²SCAN with spin–orbit coupling, by second variation with a local stand-in for r²SCAN's exchange–correlation kernel in the spins' response", "program": "dft", "known_error": "We haven't tested its orbital moments against measurements."}, "notes": ["Orbital moments are means over a site's atoms, within atomic spheres, in second variation, and positive where parallel to the atom's spin.", "The finest k-mesh has 729 points, with 42 empty bands and a smearing of 0.1 eV.", "The remaining notes are on the crystal's structure and ground state.", "r²SCAN puts the magnetic metals Cr, Fe and Co too low in energy beside many of their compounds, so one that has been made can seem unstable, most of all where that element is among its competing phases.", "r²SCAN can give a metal moments that are too large, or that the real one lacks, and can choose the wrong order."], "values": {"anisotropy_constant_MJ_per_m3": null, "spin_magnetisation_T": 1.11, "orbital_moments_μB": {"spins along a": {"Mn": 0.009, "Co": 0.038, "Pd": 0.015}}}, "structure": {"cell": {"a": 5.95}, "sites": [["Mn", "4a", 0, 0, 0], ["Co", "4c", 0.25, 0.25, 0.25], ["Pd", "4d", 0.75, 0.75, 0.75], ["Al", "4b", 0.5, 0.5, 0.5]], "relaxed_in": "r²SCAN", "starting_structure": "a calculated one from the Open Quantum Materials Database"}, "ground_state": {"method": "r²SCAN", "program": "dft", "energy_above_hull_meV_per_atom": 20, "magnetic_order": "ferromagnetic"}, "notes_on_the_results": {"notes": ["Spin–orbit coupling is added to the collinear state by second variation. In r²SCAN the spin moments within atomic spheres are Mn 3.63, Co 1.44, Pd 0.25, Al −0.09 μB.", "The crystal and its order are cubic, so to second order in the coupling no direction is favoured. The fourth-order constant that is left isn't calculated. In a metal it is usually some hundredths of a MJ/m³, but can be much more where an atom has a large orbital moment."]}, "run_times": {"this_property": ["r²SCAN single point with force-theorem magnetic anisotropy (4 atoms, 9×9×9 k-mesh, spin-polarised): 33 s on 4 vCPUs (Intel Xeon)."]}}